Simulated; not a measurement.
{"series": "The ions of M(CO)3(N2), in the gas", "what_changes": "the central atom, M", "about": "These values are gathered from the members' own records, and the series may have further members that aren't given here. A pair of members is compared in the methods that have both. The methods disagree on it if two put it in opposite orders, each by more than any stated margin, and it's otherwise too close to tell if one is within that margin. Signs are counted likewise. A percentage is null where the mean size is within the margin. Agreement between methods doesn't show that they're right.", "quantities": [{"quantity": "the vertical ionisation energy, in eV", "methods_and_checks": ["Single points in PySCF, in a triple-zeta basis with diffuse functions (quadruple zeta for CCSD(T)), on ωB97X-D3(BJ) structures, with a shared spin–orbit shift and, unless the value is vertical, zero-point energy. A member may never have been made. The check that follows covers only the members that are marked as within it. On 24 measured vertical ionisation energies of transition metals' compounds (d⁰ and d¹⁰ halides and oxides, metallocenes and two carbonyls), ωB97M-V is off by a mean of 0.22 eV (2.3%), which passes the limit of 5% that was set beforehand, as do its trends."], "members": [{"member": "W(CO)3(N2)", "ωB97M-V": 7.75, "PBE0-D3(BJ)": 8.11, "r²SCAN-D4": 8.2, "B2GP-PLYP-D3(BJ)": 8.15, "CCSD(T)": 8.0}, {"member": "Fe(CO)3(N2)", "note": "In the reference determinant of CCSD(T), Fe(CO)3(N2) is a mixture of spins (⟨S²⟩ is 2.36, against 2.00 for a pure triplet), which makes CCSD(T) and B2GP-PLYP-D3(BJ) less sure.", "ωB97M-V": 7.51, "PBE0-D3(BJ)": 7.78, "r²SCAN-D4": 8.32, "B2GP-PLYP-D3(BJ)": 7.59, "CCSD(T)": 7.8}, {"member": "Ru(CO)3(N2)", "ωB97M-V": 7.86, "PBE0-D3(BJ)": 8.08, "r²SCAN-D4": 8.25, "B2GP-PLYP-D3(BJ)": 8.38, "CCSD(T)": 8.12}, {"member": "Ni(CO)3(N2)", "note": "The double hybrid lies 1.46 eV outside the other functionals' range for this value. Either side may be wrong, as where one determinant describes a species badly. In B2GP-PLYP-D3(BJ), Ni(CO)3(N2)⁺ at the neutral's structure slid away from the electronic state that it started in.", "ωB97M-V": 8.02, "PBE0-D3(BJ)": 8.2, "r²SCAN-D4": 8.78, "B2GP-PLYP-D3(BJ)": 10.24}], "agreement": {"margin": 0.05, "all methods": {"on_each_member's_sign": {"agree": 4, "disagree": 0}, "on_each_pair's_order": {"agree": 3, "disagree": 2, "too_close_to_tell": 1}}, "PBE0-D3(BJ) against ωB97M-V": {"on_each_member's_sign": {"agree": 4, "disagree": 0}, "on_each_pair's_order": {"agree": 5, "disagree": 0, "too_close_to_tell": 1}, "mean_difference": 0.257, "mean_absolute_difference_as_percent_of_the_mean_size": 3.3, "mean_absolute_difference_in_changes_between_members_as_percent_of_their_mean_size": 36.0}, "r²SCAN-D4 against ωB97M-V": {"on_each_member's_sign": {"agree": 4, "disagree": 0}, "on_each_pair's_order": {"agree": 3, "disagree": 2, "too_close_to_tell": 1}, "mean_difference": 0.602, "mean_absolute_difference_as_percent_of_the_mean_size": 7.7, "mean_absolute_difference_in_changes_between_members_as_percent_of_their_mean_size": 95.7}, "B2GP-PLYP-D3(BJ) against ωB97M-V": {"on_each_member's_sign": {"agree": 4, "disagree": 0}, "on_each_pair's_order": {"agree": 6, "disagree": 0}, "mean_difference": 0.805, "mean_absolute_difference_as_percent_of_the_mean_size": 10.3, "mean_absolute_difference_in_changes_between_members_as_percent_of_their_mean_size": 398.8}, "CCSD(T) against ωB97M-V": {"on_each_member's_sign": {"agree": 3, "disagree": 0}, "on_each_pair's_order": {"agree": 3, "disagree": 0}, "mean_difference": 0.267, "mean_absolute_difference_as_percent_of_the_mean_size": 3.5, "mean_absolute_difference_in_changes_between_members_as_percent_of_their_mean_size": 11.4}}}, {"quantity": "the adiabatic ionisation energy, in eV", "methods_and_checks": ["Single points in PySCF, in a triple-zeta basis with diffuse functions (quadruple zeta for CCSD(T)), on ωB97X-D3(BJ) structures, with a shared spin–orbit shift and, unless the value is vertical, zero-point energy. A member may never have been made. Each ion has the lowest form that any start reached. Other isomers weren't searched for, and may lie lower. The check that follows covers only the members that are marked as within it. On 23 measured adiabatic ionisation energies of transition metals' compounds (small oxides, carbonyls, Cp compounds and three monofluorides), ωB97M-V is off by a mean of 0.22 eV (2.9%), which passes the limit of 5% that was set beforehand, as do its trends."], "members": [{"member": "W(CO)3(N2)", "ωB97M-V": 7.61, "PBE0-D3(BJ)": 8.05, "r²SCAN-D4": 8.22, "B2GP-PLYP-D3(BJ)": 8.11, "CCSD(T)": 7.92}, {"member": "Fe(CO)3(N2)", "note": "The methods disagree on the spin of Fe(CO)3(N2)⁺: the doublet is lower in r²SCAN-D4 and B2GP-PLYP-D3(BJ), by up to 0.26 eV. The relaxed Fe(CO)3(N2)⁺ is taken as the quartet in every method. ωB97M-V is 0.67 eV from CCSD(T) for this value, so the main value is unsure. Its own record has more doubts.", "ωB97M-V": 6.54, "PBE0-D3(BJ)": 7.05, "r²SCAN-D4": 7.88, "B2GP-PLYP-D3(BJ)": 6.93, "CCSD(T)": 7.21}, {"member": "Ru(CO)3(N2)", "note": "ωB97M-V is 0.36 eV from CCSD(T) for this value, so the main value is unsure.", "ωB97M-V": 7.01, "PBE0-D3(BJ)": 7.36, "r²SCAN-D4": 7.62, "B2GP-PLYP-D3(BJ)": 7.68, "CCSD(T)": 7.37}, {"member": "Ni(CO)3(N2)", "note": "ωB97M-V lies 0.34 eV outside the other functionals' range for this value, so the main value is unsure. In smaller compounds of transition metals where it did so, CCSD(T) usually lay towards the others. The double hybrid lies 1.23 eV outside the other functionals' range for this value. Either side may be wrong, as where one determinant describes a species badly.", "ωB97M-V": 7.39, "PBE0-D3(BJ)": 7.73, "r²SCAN-D4": 8.6, "B2GP-PLYP-D3(BJ)": 9.84}], "agreement": {"margin": 0.05, "all methods": {"on_each_member's_sign": {"agree": 4, "disagree": 0}, "on_each_pair's_order": {"agree": 4, "disagree": 2}}, "PBE0-D3(BJ) against ωB97M-V": {"on_each_member's_sign": {"agree": 4, "disagree": 0}, "on_each_pair's_order": {"agree": 6, "disagree": 0}, "mean_difference": 0.41, "mean_absolute_difference_as_percent_of_the_mean_size": 5.7, "mean_absolute_difference_in_changes_between_members_as_percent_of_their_mean_size": 16.7}, "r²SCAN-D4 against ωB97M-V": {"on_each_member's_sign": {"agree": 4, "disagree": 0}, "on_each_pair's_order": {"agree": 4, "disagree": 2}, "mean_difference": 0.943, "mean_absolute_difference_as_percent_of_the_mean_size": 13.2, "mean_absolute_difference_in_changes_between_members_as_percent_of_their_mean_size": 77.7}, "B2GP-PLYP-D3(BJ) against ωB97M-V": {"on_each_member's_sign": {"agree": 4, "disagree": 0}, "on_each_pair's_order": {"agree": 5, "disagree": 1}, "mean_difference": 1.0, "mean_absolute_difference_as_percent_of_the_mean_size": 14.0, "mean_absolute_difference_in_changes_between_members_as_percent_of_their_mean_size": 176.9}, "CCSD(T) against ωB97M-V": {"on_each_member's_sign": {"agree": 3, "disagree": 0}, "on_each_pair's_order": {"agree": 3, "disagree": 0}, "mean_difference": 0.447, "mean_absolute_difference_as_percent_of_the_mean_size": 6.3, "mean_absolute_difference_in_changes_between_members_as_percent_of_their_mean_size": 33.6}}}, {"quantity": "the adiabatic electron affinity, in eV", "methods_and_checks": ["Single points in PySCF, in a triple-zeta basis with diffuse functions (quadruple zeta for CCSD(T)), on ωB97X-D3(BJ) structures, with a shared spin–orbit shift and, unless the value is vertical, zero-point energy. A member may never have been made. Each ion has the lowest form that any start reached. Other isomers weren't searched for, and may lie lower. The check that follows covers only the members that are marked as within it. On 36 measured adiabatic electron affinities of transition metals' compounds (mostly oxides and carbonyls, with only two halides), ωB97M-V is off by a mean of 0.20 eV (9.8%), which passes the limit of 12% that was set beforehand, as do its trends."], "members": [{"member": "W(CO)3(N2)", "ωB97M-V": 1.7, "PBE0-D3(BJ)": 1.88, "r²SCAN-D4": 1.99, "B2GP-PLYP-D3(BJ)": 1.71, "CCSD(T)": 1.72}, {"member": "Fe(CO)3(N2)", "note": "ωB97M-V is 0.48 eV from CCSD(T) for this value, so the main value is unsure. In the reference determinant of CCSD(T), Fe(CO)3(N2) is a mixture of spins (⟨S²⟩ is 2.36, against 2.00 for a pure triplet), which makes CCSD(T) and B2GP-PLYP-D3(BJ) less sure. Its own record has more doubts.", "ωB97M-V": 1.47, "PBE0-D3(BJ)": 1.83, "r²SCAN-D4": 2.3, "B2GP-PLYP-D3(BJ)": 1.63, "CCSD(T)": 1.95}, {"member": "Ru(CO)3(N2)", "ωB97M-V": 1.34, "PBE0-D3(BJ)": 1.63, "r²SCAN-D4": 1.86, "B2GP-PLYP-D3(BJ)": 1.66, "CCSD(T)": 1.44}, {"member": "Ni(CO)3(N2)", "note": "Ni(CO)3(N2)⁻ has 1 stretched or broken Ni–N bond (4.11 Å). Without the long bond, its pieces are C3NiO3 (Hirshfeld charge -0.99) and N2 (Hirshfeld charge -0.01). So this value isn't comparable with an intact ion's. In the reference determinant of B2GP-PLYP-D3(BJ), Ni(CO)3(N2)⁻ is a mixture of spins (⟨S²⟩ is 0.99, against 0.75 for a pure doublet), which makes B2GP-PLYP-D3(BJ) less sure.", "ωB97M-V": 0.77, "PBE0-D3(BJ)": 1.0, "r²SCAN-D4": 1.07, "B2GP-PLYP-D3(BJ)": 0.25}], "agreement": {"margin": 0.05, "all methods": {"on_each_member's_sign": {"agree": 4, "disagree": 0}, "on_each_pair's_order": {"agree": 3, "disagree": 1, "too_close_to_tell": 2}}, "PBE0-D3(BJ) against ωB97M-V": {"on_each_member's_sign": {"agree": 4, "disagree": 0}, "on_each_pair's_order": {"agree": 5, "disagree": 0, "too_close_to_tell": 1}, "mean_difference": 0.265, "mean_absolute_difference_as_percent_of_the_mean_size": 20.1, "mean_absolute_difference_in_changes_between_members_as_percent_of_their_mean_size": 20.5}, "r²SCAN-D4 against ωB97M-V": {"on_each_member's_sign": {"agree": 4, "disagree": 0}, "on_each_pair's_order": {"agree": 5, "disagree": 1}, "mean_difference": 0.485, "mean_absolute_difference_as_percent_of_the_mean_size": 36.7, "mean_absolute_difference_in_changes_between_members_as_percent_of_their_mean_size": 63.0}, "B2GP-PLYP-D3(BJ) against ωB97M-V": {"on_each_member's_sign": {"agree": 4, "disagree": 0}, "on_each_pair's_order": {"agree": 4, "disagree": 0, "too_close_to_tell": 2}, "mean_difference": -0.0075, "mean_absolute_difference_as_percent_of_the_mean_size": 19.1, "mean_absolute_difference_in_changes_between_members_as_percent_of_their_mean_size": 91.4}, "CCSD(T) against ωB97M-V": {"on_each_member's_sign": {"agree": 3, "disagree": 0}, "on_each_pair's_order": {"agree": 2, "disagree": 1}, "mean_difference": 0.2, "mean_absolute_difference_as_percent_of_the_mean_size": 13.3, "mean_absolute_difference_in_changes_between_members_as_percent_of_their_mean_size": 127.8}}}, {"quantity": "the peak of the total cross section for ionisation by electrons, in Å²", "methods_and_checks": ["The binary-encounter-Bethe (BEB) model, on PySCF's Hartree–Fock orbitals with its threshold moved to DFT's ionisation energy, or on G₀W₀'s levels from ωB97X-D3(BJ). Both have core potentials beyond Ne. On 1 measured peak cross section of a transition metal's compound, BEB on Hartree–Fock's levels is off by 0.30 Å² (2.0%), but that is too few to judge."], "members": [{"member": "W(CO)3(N2)", "BEB on Hartree–Fock's levels": 16.5, "BEB on G₀W₀'s levels": 19.1}, {"member": "Fe(CO)3(N2)", "note": "Hartree–Fock's electronic state is only partly like DFT's, so the sum on its levels is rougher than usual. In the reference determinant of CCSD(T), Fe(CO)3(N2) is a mixture of spins (⟨S²⟩ is 2.36, against 2.00 for a pure triplet), which makes CCSD(T) and B2GP-PLYP-D3(BJ) less sure.", "BEB on Hartree–Fock's levels": 13.0, "BEB on G₀W₀'s levels": 16.4}, {"member": "Ru(CO)3(N2)", "BEB on Hartree–Fock's levels": 15.7, "BEB on G₀W₀'s levels": 18.5}, {"member": "Ni(CO)3(N2)", "BEB on Hartree–Fock's levels": 13.4, "BEB on G₀W₀'s levels": 15.9}], "agreement": {"BEB on G₀W₀'s levels against BEB on Hartree–Fock's levels": {"on_each_member's_sign": {"agree": 4, "disagree": 0}, "on_each_pair's_order": {"agree": 5, "disagree": 1}, "mean_difference": 2.83, "mean_absolute_difference_as_percent_of_the_mean_size": 19.3, "mean_absolute_difference_in_changes_between_members_as_percent_of_their_mean_size": 22.7}}}, {"quantity": "the mean static electronic polarisability, in Å³", "methods_and_checks": ["ωB97M-V without its VV10 term, in PySCF, with all electrons in x2c-TZVPPall and diffuse functions. The polarisability is the electronic part alone, from the dipole in small static fields. The check that follows covers only the members that are marked as within it. On 16 measured polarisabilities (of hydrides, halides, three metallocenes and OsO4), ωB97M-V is off by a mean of 0.31 Å³ (3.6%), which passes the limit of 6% that was set beforehand, as do its trends."], "members": [{"member": "W(CO)3(N2)", "ωB97M-V": 17.1}, {"member": "Fe(CO)3(N2)", "note": "In the reference determinant of CCSD(T), Fe(CO)3(N2) is a mixture of spins (⟨S²⟩ is 2.36, against 2.00 for a pure triplet), which makes CCSD(T) and B2GP-PLYP-D3(BJ) less sure.", "ωB97M-V": 14.5}, {"member": "Ru(CO)3(N2)", "ωB97M-V": 15.4}, {"member": "Ni(CO)3(N2)", "ωB97M-V": 13.0}]}]}